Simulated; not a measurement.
{"step": "H2* + F* → HF* + H*", "face": "TaSi₂(10-12)", "about": "Part of a network of reactions for the thermal atomic layer deposition of TaSi2 on itself. The slab was cut from the crystal at rev-vdW-DF2's lattice (a = 4.800, c = 6.586 Å), and is 7.6 Å thick, with its lowest 52% of atoms held and Si outermost. In rev-vdW-DF2 it had the lowest surface energy of 24 endings of 6 low-index faces that aren't polar, each in its smallest cell, at chemical potentials midway between those of the film's equilibria with its two neighbouring solids. In rev-vdW-DF2's tests of this slab with Cl, CO and an adatom, a finer k-mesh than the energies' moved an energy of adsorption by up to 0.009 eV (0.6%), a wider cell (where the site was the same) by 0.01 eV (0.7%), and more held layers by 0.06 eV (3.8%), where the percentages are of those energies' mean size.", "method": "Plane-wave PAW DFT in our DFT code. rev-vdW-DF2 made the structures and vibrations, from starts that learned potentials proposed, and r²SCAN+rVV10, optB88-vdW and RPBE are single points on those structures. optB88-vdW is close kin to rev-vdW-DF2, so their agreement shows little, and RPBE has no dispersion, so it binds large fragments too weakly. A star marks what is adsorbed. Each fragment is alone in its cell on a clean face, where a film that grows is crowded and rough. Energies are electronic, with no zero-point energy unless they say so. The slab is Ta27Si60, with its lowest 45 atoms held, in a cell of 1.53 nm² by 22.5 Å, with a dipole correction. Its k-mesh is 2×2 shifted for structures and 3×3 shifted for energies, which are extrapolated from a Gaussian smearing of 0.2 eV. Each energy had a search for lower electronic states. rev-vdW-DF2's also tested for a magnet, and the other methods have spin only where it found one. Wavenumbers are with the slab held still, so by the reduced mass the stretch of a bond to one of its atoms is too low, by up to about half where that atom is much the lighter. Reactants and products are each at their lowest found, and apart, from runs that aren't among those timed here. For a metal complex that any cycle doses, a whole silane, H2, O2, O3 and N2O, that is only among the forms in which it lands from the gas. Atoms count as bonded within 1.22 times the sum of their covalent radii plus 0.1 Å, and hollows of different stacking aren't told apart.", "search": "The learned potential PET-MAD began 18 scans and 40 guesses with the bonds half made, and refined the lowest, which it also tried at 24 other places. Another learned potential climbed from 32 copies of the lowest tops. DFT tried 3 of the lowest paths, and a lower one may exist. Moves between sites and conformers are taken to be faster than the step. One calculator jumped between all these structures, which is the likely cause of any warning on its trajectory's energy.", "known_errors": ["Against 15 barriers of small molecules on Ru, Rh, Ir and NiAl, derived from measurements (three are those of functionals that match molecular beams, one of them RPBE), the mean absolute error was 0.41 eV (46% of the mean size) in rev-vdW-DF2, 0.50 (55%) in r²SCAN+rVV10, 0.35 (39%) in optB88-vdW and 0.16 (18%) in RPBE. On average rev-vdW-DF2 put the 7 from the gas 0.56 eV (77%) too low, the 5 splittings on the surface 0.29 eV (31%) too low and the 3 recombinations 0.28 eV (22%) too high. In rev-vdW-DF2, 29 differences between them of over 0.2 eV (0.87 on average) were 58% off, and 86% had the right sign. So rev-vdW-DF2 missed our pass mark (0.2 eV and 25%, with differences under 50% off and 85% right in sign). RPBE met it. Trends between faces are barely tested. No measured case had a halogen, a precursor or a large ligand, or was on Mo or a silicide.", "A random 162 steps were searched again on PET-MAD alone, about three times as hard and from another seed. In rev-vdW-DF2 its top was over 0.1 eV lower (about 14% of a typical barrier) in 24, and that much higher in 11. Only 10 of the lower ones were converged saddles that lead to the products, and those were at most 0.5 eV lower.", "As a test of the program alone, VASP made r²SCAN+rVV10 single points on the same structures for 1099 steps of smaller fragments without spin. Its barriers differed from our DFT code's by a mean 0.004 eV (0.6% of their mean size), and by at most 0.03."], "outcome": "The top is a saddle that was converged on DFT's forces, with a negative curvature along its mode. DFT relaxations from its two sides gave the structures before and after it. Those could stop at 0.05 eV/Å, so either may be a shelf and no true minimum. It's the highest point of a path of several stages, not all of which DFT followed.", "top_above_the_reactants_eV": {"rev-vdW-DF2": 1.07, "r²SCAN+rVV10": 1.06, "optB88-vdW": 1.18, "RPBE": 1.35, "range": "0.29 eV, 25% of their mean size (0.12 eV without RPBE)"}, "reaction_energy_eV": {"rev-vdW-DF2": 0.68, "r²SCAN+rVV10": 0.62, "optB88-vdW": 0.79, "RPBE": 0.73, "range": "0.17 eV, 24% of their mean size (0.17 eV without RPBE)", "signs": "agree"}, "rates": {"about": "By transition-state theory, at kT/h over the highest in free energy of the top and the two sides, with no tunnelling, diffusion or count of equivalent paths. Where two fragments meet, a constant is per site, and is to be multiplied by both coverages. The adsorbate's atoms vibrate harmonically on a rigid slab, with imaginary modes and those under 50 cm⁻¹ raised to that, which understates the entropy of what is loosely bound.", "°C": [200, 300, 400], "forward": {"rev-vdW-DF2_zero_point_change_to_the_top_eV": 0.04, "rev-vdW-DF2_prefactor_over_the_top_at_300_°C_per_s": "4.5e+09", "log10_rate_constant_per_s": {"rev-vdW-DF2": [-2.0, -0.1, 1.2], "r²SCAN+rVV10": [-1.8, 0.0, 1.3], "optB88-vdW": [-3.1, -1.1, 0.4], "RPBE": [-4.9, -2.5, -0.9], "range": [3.1, 2.5, 2.2], "range_without_RPBE": [1.3, 1.1, 0.9]}}, "backward": {"rev-vdW-DF2_zero_point_change_to_the_top_eV": -0.07, "rev-vdW-DF2_prefactor_over_the_top_at_300_°C_per_s": "1.4e+11", "log10_rate_constant_per_s": {"rev-vdW-DF2": [7.8, 8.3, 8.7], "r²SCAN+rVV10": [7.2, 7.8, 8.3], "optB88-vdW": [7.8, 8.3, 8.7], "RPBE": [5.3, 6.3, 7.0], "range": [2.5, 2.0, 1.7], "range_without_RPBE": [0.6, 0.5, 0.4]}}}, "in_rev-vdW-DF2": {"apart": {"H2*": "no bond to the slab", "F*": "F to 1 Si", "HF*": "no bond to the slab", "H*": "H to 1 Si and 1 Ta"}, "along_the_path": {"before": {"eV_against_the_top_on_the_structures_mesh": -0.64, "parting_H1–H2_Å": 0.84, "forming_H2–F3_Å": 2.98, "bonded": "H to 1 Ta (×2); F to 1 Ta"}, "top": {"eV_against_the_top_on_the_structures_mesh": 0.0, "parting_H1–H2_Å": 1.08, "forming_H2–F3_Å": 1.12, "bonded": "H to 1 Ta; F to 1 Ta"}, "after": {"eV_against_the_top_on_the_structures_mesh": -0.07, "parting_H1–H2_Å": 1.85, "forming_H2–F3_Å": 0.96, "bonded": "H to 1 Si and 1 Ta"}}, "at_the_top": {"bonds_to_the_slab_Å": {"H1–Ta(s)": [1.91], "F3–Ta(s)": [2.27]}, "own_bonds_Å": {"H2–F3": 1.12}, "bader_charge_e": -0.64, "bader_charges_e": {"H1": -0.43, "H2": 0.51, "F3": -0.72}, "work_function_eV": {"clean": 4.94, "with_it": 4.97}, "d_band_centre_of_the_bonded_atoms_when_clean_eV": 0.62, "largest_move_of_a_slab_atom_Å": 0.17, "wavenumbers_cm-1": "296i 129 191 401 711 895 1000 1201 1634", "structure_Å": "H1 0.00 0.00 0.68; H2 0.58 -0.84 1.04; F3 1.11 -1.77 1.39; Ta(s) 0.42 0.49 -1.11; Ta(s) 1.78 -2.39 -0.69"}}, "run_times": ["a search for a fragment's poses with the learned potential PET-MAD (89 atoms): 155 s on 16 vCPUs (AMD EPYC).", "a search for a step's saddles with the learned potential PET-MAD (90 atoms): 1,896 s on 16 vCPUs (AMD EPYC).", "rev-vdW-DF2 search for a saddle and its ends in our DFT code, with the learned potential PET-MAD choosing the steps, 2 runs (90 atoms): 620 to 803 s each on 16 vCPUs (AMD EPYC).", "rev-vdW-DF2 relaxation of a slab in our DFT code (87 atoms): 36 s on 16 vCPUs (AMD EPYC).", "rev-vdW-DF2 single point on a slab in our DFT code, with a search for lower electronic states, 3 runs (87 to 90 atoms): 24 to 279 s each on 16 vCPUs (AMD EPYC).", "r²SCAN+rVV10 single point on a slab in our DFT code, with a search for lower electronic states, 2 runs (87 to 90 atoms): 109 to 265 s each on 16 vCPUs (AMD EPYC).", "optB88-vdW single point on a slab in our DFT code, with a search for lower electronic states, 2 runs (87 to 90 atoms): 45 to 69 s each on 16 vCPUs (AMD EPYC).", "RPBE single point on a slab in our DFT code, with a search for lower electronic states, 2 runs (87 to 90 atoms): 39 to 66 s each on 16 vCPUs (AMD EPYC).", "searches for saddles and their ends with a learned potential, and not DFT (90 atoms): 26 s on one shared H100.", "rev-vdW-DF2 force constants of an adsorbate by finite differences in our DFT code (90 atoms): 341 s on 16 vCPUs (AMD EPYC)."]}